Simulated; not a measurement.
{"formula": "Li2CoSnO4", "space_group": "C2", "property": "magnetic ground state among collinear orders", "method": {"name": "r²SCAN+U (U = 2.3 eV on Co)", "program": "dft", "known_error": "On oxides and halides with a U in our tests, it told rightly whether a magnet has a net moment or is an antiferromagnet in 158 of 184, missed measured ordered moments by 0.3 μB on average, and gave an order to 10 of 11 that really have none. Its competing phases and elements may have used any of our builds. Put on one zero, their energies agreed within 0.13 meV per atom in nine of ten, but about one magnetic run in fifty ended in another state."}, "notes": ["The moments are spins alone, and a site's is that within a sphere whose radius is about 0.4 of its atom's shortest bond.", "The values with spin–orbit coupling rest on a further run, with no atom moved and the spins started along c. All the others leave it out.", "In our tests on oxides, the gap in r²SCAN with a U missed measured ones by 0.5 eV on average, and was about as often too wide as too narrow.", "With a U, an order of the d orbitals can distort a crystal far more than it really does."], "caution": "Some of these results are doubtful; see the notes after them.", "values": {"magnetic_order": "antiferromagnetic", "kind_of_order_is_decided_in_this_method": true, "net_moment_μB_per_formula_unit": 0.0, "site_moments_μB": {"Co": [2.58, -2.58]}, "with_spin_orbit": {"sizes_of_spin_moments_μB": {"Co": 2.58}}, "without_it_on_the_same_k_points": {"sizes_of_spin_moments_μB": {"Co": 2.58}}, "list_of_orders": [{"order": "the ground state's order (spins opposed in all of the Co–Co pairs at 4.18 Å and half at 5.37 Å)", "energy_meV_per_magnetic_atom": -48}, {"order": "spins opposed in half of the Co–Co pairs at 4.18 Å and half at 5.37 Å", "energy_meV_per_magnetic_atom": -25}, {"order": "parallel spins", "energy_meV_per_magnetic_atom": 0}, {"order": "spins opposed in none of the Co–Co pairs at 4.18 Å and all at 5.37 Å", "energy_meV_per_magnetic_atom": 0.1}]}, "structure": {"cell": {"a": 5.905, "b": 5.908, "c": 5.34, "beta": 123.4}, "sites": [["Li", "2a", 0, 0, 0], ["Li", "2b", 0, 0.7509, 0.5], ["Co", "2a", 0, 0.5009, 0], ["Sn", "2b", 0, 0.2498, 0.5], ["O", "4c", 0.2288, 0.2533, 0.9549], ["O", "4c", 0.2447, 0.4996, 0.4879]], "relaxed_in": "r²SCAN+U (U = 2.3 eV on Co)", "starting_structure": "a calculated one from the Alexandria database"}, "ground_state": {"method": "r²SCAN+U", "program": "dft", "energy_above_hull_meV_per_atom": 13}, "notes_on_the_results": {"notes": ["By their coarse meshes of k-points, the list's energies can be several meV off.", "The crystal's structure is within 0.1 Å of space group I-4m2.", "The crystal's relaxation began in space group I-4m2 with 8 atoms in the primitive cell, and didn't keep that symmetry.", "Spins are opposed in all of the Co–Co pairs at 4.18 Å and in half at 5.35 Å. The pairs that O bridges at over 140° are Co–O–Co at 4.18 Å (169°), all opposed.", "This is the lowest state found from five collinear starts. The list's distances and energies, per Co, are from rougher runs with fewer k-points, on the structure relaxed from parallel spins. With the two compared states relaxed and with the full k-points, this state lies 49 meV per Co below parallel spins. The list leaves out the state without moments, which lies at +2042.", "The electrons with a U may settle in several states, and this is the lowest that a search found in this cell. The orbitals with a U have less symmetry than the starting structure, and the atoms were free to follow. A run that starts from free atoms' orbitals, with high parallel spins, ends instead in another insulating state. That lies 5 meV per atom above the lowest state that a search of the orbitals finds, with both on a starting guess that a learned potential had relaxed and DFT hadn't."]}}